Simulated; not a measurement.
{"formula": "Ba2FeO4", "space_group": "Pnma", "property": "band gap", "method": {"name": "HSE06, without phonons or spin–orbit coupling", "program": "dft", "known_error": "In our tests on 44 magnetic insulators of 3d metals, HSE06 missed the measured gap, mostly an edge of absorption, by 0.7 eV on average, and was usually too wide."}, "notes": ["Whether the gap is direct is judged in the zone of the magnetic cell, which is twice as large as the crystal's primitive cell and folds its bands.", "The remaining notes are on the crystal's structure and ground state.", "r²SCAN+U can choose the wrong magnetic order, or give one to a crystal that really has none."], "caution": "The crystal's structure or ground state is in some doubt; see the notes after the results.", "values": {"band_gap_eV": 2.46, "gap_type": "direct", "least_direct_gap_eV": 2.46, "sizes_of_the_largest_moments_within_atomic_spheres_μB": {"Fe": 2.96, "O": 0.15}}, "structure": {"cell": {"a": 7.663, "b": 5.988, "c": 10.262}, "sites": [["Ba", "4c", 0.0034, 0.25, 0.197], ["Ba", "4c", 0.151, 0.25, 0.5789], ["Fe", "4c", 0.2196, 0.25, 0.9182], ["O", "4c", 0.3302, 0.25, 0.0737], ["O", "4c", 0.4912, 0.25, 0.6124], ["O", "8d", 0.2103, 0.0131, 0.3582]], "relaxed_in": "r²SCAN+U (U = 2.5 eV on Fe)", "starting_structure": "a guess, made by putting other elements into another crystal's structure, and relaxing or resizing it with learned potentials"}, "ground_state": {"method": "r²SCAN+U", "program": "dft", "energy_above_hull_meV_per_atom": 39, "band_gap_eV": 1.19, "magnetic_order": "antiferromagnetic"}, "notes_on_the_results": {"notes": ["The remaining notes are on the crystal's structure and ground state.", "The crystal lies 39 meV per atom above another structure of this formula, one from our own calculations in space group Cmce.", "In rougher runs, whose k-points may differ, another magnetic order lies only 2.6 meV per Fe above the one that is given, and has a gap in r²SCAN+U that is about 0.3 eV narrower."]}, "run_times": {"this_property": ["HSE06 single point with band energies (56 atoms, 8 k-points, bands at 2 k-points, spin-polarised): 2.1 min on 32 vCPUs (AMD EPYC)."]}}